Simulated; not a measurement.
{"formula": "La2Fe3Ge5", "space_group": "C2/m", "property": "relaxed structure and formation energy", "method": {"name": "r²SCAN", "program": "dft", "known_error": "On magnetic metals in our tests, it missed measured formation enthalpies by 0.08 eV per atom and volumes by 2% on average. Its competing phases and elements may have used any of our builds. Put on one zero, their energies agreed within 0.13 meV per atom in nine of ten, but about one magnetic run in fifty ended in another state."}, "notes": ["A learned potential took the relaxation's first steps, and DFT finished it. No distortion of lower symmetry was looked for, except any that an order of spins or orbitals brings, so the crystal may be unstable against one.", "The hull is built from a list of measured and predicted phases of these elements, in the same method. Most of those were relaxed by a learned potential and then loosely by DFT, which in a few left the potential's cell as it was.", "In our tests the cohesive energies of 22 transition metals missed by 0.4 eV per atom on average, and a compound carries its elements' errors in proportion.", "The states at the Fermi level are averaged over about 0.1 eV.", "A label such as La1 counts that element's sites, in the structure's order.", "The formation energy is relative to double hcp La, ferromagnetic bcc Fe and diamond Ge.", "r²SCAN puts the magnetic metals Cr, Fe and Co too low in energy beside many of their compounds, so one that has been made can seem unstable, most of all where that element is among its competing phases. In our tests, the formation energies of CoSb, Co₂P, Zr₂Co, HfCo₂, FeGe, FeSi and Cr₃Si lay about 0.1 to 0.2 eV per atom above measured ones, but those of Pt's alloys with Cr or Fe (CrPt₃, FePt, FePt₃ and Fe₃Pt) lay about as far below.", "r²SCAN can give a metal moments that are too large, or that the real one lacks, and can choose the wrong order."], "structure": {"cell": {"a": 15.869, "b": 5.896, "c": 9.938, "beta": 128.11}, "sites": [["La", "4i", 0.1327, 0, 0.3969], ["La", "4i", 0.367, 0, 0.1314], ["Fe", "4g", 0, 0.2734, 0], ["Fe", "4i", 0.138, 0, 0.7339], ["Fe", "4i", 0.3617, 0, 0.454], ["Ge", "4h", 0, 0.2468, 0.5], ["Ge", "4i", 0.097, 0, 0.9373], ["Ge", "4i", 0.3978, 0, 0.7298], ["Ge", "8j", 0.2243, 0.2501, 0.2241]], "relaxed_in": "r²SCAN", "before_relaxation": {"source": "a guess, made by putting other elements into another crystal's structure, and relaxing or resizing it with learned potentials", "space_group": "Ibam", "cell": {"a": 10.005, "b": 12.449, "c": 5.906}, "sites": [["La", "8j", 0.2371, 0.3676, 0], ["Fe", "4a", 0, 0, 0.25], ["Fe", "8j", 0.0967, 0.6388, 0], ["Ge", "4b", 0.5, 0, 0.25], ["Ge", "8g", 0, 0.2256, 0.25], ["Ge", "8j", 0.1636, 0.1011, 0]]}}, "values": {"formation_energy_eV_per_atom": -0.409, "energy_above_hull_meV_per_atom": 79, "cohesive_energy_eV_per_atom": 4.53, "band_gap_eV": 0.0, "states_at_fermi_level_per_eV_per_atom": 0.48, "unenhanced_sommerfeld_coefficient_mJ_per_K2_per_mol_of_atoms": 1.12, "density_g_per_cm3": 7.34, "volume_Å3_per_atom": 18.29, "magnetic_order": "antiferromagnetic", "kind_of_order_is_decided_in_this_method": true, "net_moment_μB_per_formula_unit": 0.0, "dimensions_of_bonding": 3, "is_polar": false, "nearest_neighbours_Å": {"Fe–Ge": 2.43, "La–Ge": 3.06}, "neighbours": {"La1": "10 Ge at 3.06 to 3.39 Å and 4 Fe (2 at 3.28, 1 at 3.30 and 1 at 3.31 Å)", "La2": "10 Ge at 3.08 to 3.45 Å and 6 Fe (3 at 3.26, 1 at 3.33 and 2 at 3.37 Å)", "Fe1": "6 Ge (2 at 2.50, 2 at 2.56 and 2 at 2.80 Å), 1 Fe at 2.67 Å and 2 La at 3.37 Å [1 more Fe at 3.22 Å]", "Fe2 and Fe3": "5 Ge at 2.43 to 2.48 Å and 4 La at 3.26 to 3.33 Å", "Ge1": "4 Fe (2 at 2.45 and 2 at 2.46 Å), 2 Ge at 2.91 and 2.99 Å and 4 La (2 at 3.20 and 2 at 3.25 Å)", "Ge2": "3 Fe (1 at 2.48 and 2 at 2.56 Å), 2 Ge at 2.70 Å and 4 La (1 at 3.06, 2 at 3.16 and 1 at 3.45 Å)", "Ge3": "3 Fe (1 at 2.43 and 2 at 2.50 Å), 2 Ge at 2.69 Å and 4 La (1 at 3.08, 2 at 3.12 and 1 at 3.39 Å)", "Ge4": "3 Fe (2 at 2.45 and 1 at 2.80 Å), 4 Ge (1 at 2.69, 1 at 2.70 and 2 at 2.95 Å) and 4 La at 3.21 to 3.31 Å"}, "lowest_mixture_of_other_formulas": [{"formula": "La6Ge11", "space_group": "P2_1/c", "share_of_atoms": 0.567, "formation_energy_eV_per_atom": -0.808, "structure_is_from": "the Materials Project"}, {"formula": "Fe3Ge", "space_group": "Pm-3m", "share_of_atoms": 0.4, "formation_energy_eV_per_atom": -0.075, "structure_is_from": "the Materials Project"}, {"formula": "Ge", "share_of_atoms": 0.033}], "energy_above_that_mixture_meV_per_atom": 79}, "notes_on_the_results": {"notes": ["The crystal's relaxation began in space group Ibam with 20 atoms in the primitive cell, and didn't keep that symmetry.", "No other structure of this formula was found to lie lower."]}, "run_times": {"relaxation_and_ground_state": ["The learned potential PET-OMat, first guess at the structure, which DFT may not use (20 atoms): 10 s on 4 vCPUs (AMD EPYC).", "r²SCAN single point (20 atoms, 32 k-points, spin-polarised): 65 s on 4 vCPUs (Intel Xeon).", "r²SCAN single point, 32 runs: from 11 s (20 atoms, 144 k-points, light settings) to 3.4 min (20 atoms, 144 k-points, spin-polarised, light settings) on 16 vCPUs, summing to 41 min.", "r²SCAN relaxation, 10 runs (spin-polarised): from 50 s (40 atoms, 60 k-points, 5 steps) to 8.6 min (20 atoms, 135 k-points, 8 steps) on 16 vCPUs, summing to 34 min.", "r²SCAN single point with band energies (40 atoms, 120 k-points, bands at 105 k-points, spin-polarised): 3.0 min on 16 vCPUs (AMD EPYC).", "Together these used 21 vCPU-hours."]}}